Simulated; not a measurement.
{"formula": "LaRh2IrGa4", "space_group": "R-3m", "property": "optical response and colour of a metal", "method": {"name": "r²SCAN", "program": "dft", "known_error": "In our tests on 21 metals, its reflectance near 633 nm missed the measured one by 4 percentage points in the median, but by 19 to 28 in copper, TiN and AuAl₂, and in an earlier test by 38 in VN."}, "notes": ["The spectrum is that of independent particles, without local fields or spin–orbit coupling. The free electrons' damping isn't calculated, but taken as 0.1 eV. The transitions between bands are smeared by 0.1 eV, and their lifetimes, which would smooth peaks and dips, are left out.", "A reflectance is a flat surface's at normal incidence, and the colour is that of its mirror reflection in daylight. They and ε are means over polarisations. The film is free-standing and has that mean ε, and the sunlight is AM1.5G. The sphere is far smaller than the wavelength, and a value for a range is a mean over photon energy.", "r²SCAN misplaces the f levels of La, so the transitions from or to them are unreliable.", "The lowest plasmon is taken as the first energy at which ε₁ rises through zero with an ε₂ under 2, or under 5 if that zero is sharp. The strongest peak of energy loss can lie far higher. Over 8 eV ε₁ often grazes zero, so the plasmon can be many eV wide, and another zero could have counted. Its energy hasn't been tested against measurement."], "values": {"unscreened_plasma_energy_of_free_electrons_eV": 4.21, "least_unscreened_plasma_energy_over_polarisations_eV": 2.15, "polarisation_of_plasmon_and_onset": "across c", "lowest_plasmon_eV": 14.66, "interband_onset_eV": null, "reflectance_percent": {"450 nm": 45, "550 nm": 47, "633 nm": 46, "650 nm": 47}, "permittivity_at_633_nm": {"ε1": 2.0, "ε2": 15}, "interband_ε2": {"0.5 eV": 25, "0.75 eV": 23, "1 eV": 35, "1.25 eV": 24, "1.5 eV": 18, "2 eV": 14, "3 eV": 11, "5 eV": 7.5}, "colour_CIELAB": {"L*": 74, "a*": -3, "b*": 2, "C*": 3}, "sunlight_absorbed_by_an_opaque_piece_percent": 46, "daylight_through_a_10_nm_film_percent": 29, "width_of_hyperbolic_range_eV": 0.0, "absorption_of_a_small_sphere_in_water_um2_per_um3": {"400 to 700 nm": 17, "700 to 1350 nm": 6.6}, "mean_interband_ε2_from_800_to_2500_nm": 25}, "structure": {"cell": {"a": 4.222, "c": 27.056}, "sites": [["La", "3a", 0, 0, 0], ["Rh", "6c", 0, 0, 0.2308], ["Ir", "3b", 0, 0, 0.5], ["Ga", "6c", 0, 0, 0.1325], ["Ga", "6c", 0, 0, 0.4053]], "relaxed_in": "r²SCAN", "starting_structure": "a calculated one from the Alexandria database"}, "ground_state": {"method": "r²SCAN", "program": "dft", "energy_above_hull_meV_per_atom": 96, "magnetic_order": "none"}, "notes_on_the_results": {"notes": ["The free electrons' plasma energy is 4.21 eV (4.9 across c and 2.1 along c). The plasmon is given for light polarised across c, where the crystal conducts best. That polarisation's ε₁ first rises through zero at 1.68 eV, but with an ε₂ of 13 that is too damped to count as a plasmon. The lowest zero that is sharp, or has little loss, is the plasmon at 14.66 eV.", "Up to 8 eV, the mean ε₂ of the transitions between bands has a local peak of 35 at 1.0 eV. For light polarised across c, the ε₂ of the transitions between bands is already over 1 at 0.3 eV, the lowest energy that is looked at, so no onset is given. A clear window, in which it stays under 1 just above the plasmon, is looked for only where the plasmon lies under 5 eV.", "At 633 nm, depending on the polarisation, it reflects 49% across c and 42% along c, a contrast of 7 points.", "The absorption of a small sphere of it in water has no strong, clear peak between 0.5 and 5 eV, but rises to 44 μm² per μm³ by 5 eV. The sphere's plasmon needs ε₁ near −3.5 and a small ε₂.", "From 0.44 eV to 1.54 eV, ε₁ is negative for one polarisation and positive for another, and that is the widest of several such stretches. But to count as hyperbolic it has to be larger in size than ε₂ in both, and no such range is 0.05 eV wide. Within that stretch it comes nearest at 0.72 eV, where ε is −18 + 28i across c and 15 + 23i along c."]}, "run_times": {"this_property": ["r²SCAN single point with independent-particle optics (8 atoms, 400 k-points, 127 bands, k·p interpolation between the k-points): 2.2 min on 4 vCPUs (Intel Xeon)."]}}